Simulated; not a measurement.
{"formula": "InAlCr2O6", "space_group": "R3", "property": "orbital make-up of the electronic states", "method": {"name": "r²SCAN+U (U = 1 eV on Cr), with Löwdin's projections of the states", "program": "our DFT code", "known_error": "In our tests on eleven compounds of Cr to Ni, VASP's U, which acts on other orbitals than our DFT code's, gave the d states 1 to 9 points more of the valence edge, in one made the lowest empty state another band's, and moved the d states' centre up by up to 0.4 eV and the anion's p down by up to 0.6 in the five where those were compared, while another choice of orbitals often changes a share by 10 to 60% of itself."}, "notes": ["Our DFT code projects the states on free atoms' orbitals, made orthogonal by Löwdin's method, and our own script averages over energy, so counts and shares are approximate.", "A shell's centre is the mean energy of the middle 80% of its filled states, over all its element's atoms, and its marks are the means around their 10% and 90% points. Its count includes its share of the bonds, so a formally empty shell has one too.", "What a shell has below the lowest energy that is counted, as in the 2s bands of N, O and F, is left out, so its count can be short.", "Energies are from the valence-band top, and states are counted down to −12 eV, or −17 for In 5s. A shell may have gaps between its marks, so its centre is a mean and needn't be a level. Weight in a distant band can pull a mark far out, and the centre too.", "The U lowers the filled states of the shell that it acts on and raises the empty ones, so these figures depend on its size.", "The shares of the highest filled and the lowest empty state are means over any states that are degenerate with them. Those within 0.3 eV can differ, since a flatter band nearby can outweigh that state.", "The rest of the states lies in shells that aren't named, such as most elements' outer s, or in no orbital, as between the atoms. Most metals' empty p shells aren't projected on, so their neighbours' counts and shares take in part of that weight.", "These states are calculated without spin–orbit coupling, which would split In 5p.", "The remaining notes are on the crystal's structure and ground state.", "In our tests on oxides, the gap in r²SCAN with a U missed measured ones by 0.5 eV on average, and was about as often too wide as too narrow.", "r²SCAN+U can choose the wrong magnetic order, or give one to a crystal that really has none."], "structure": {"cell": {"a": 5.071, "c": 13.647}, "sites": [["In", "3a", 0, 0, 0], ["Al", "3a", 0, 0, 0.4881], ["Cr", "3a", 0, 0, 0.2864], ["Cr", "3a", 0, 0, 0.7921], ["O", "9b", 0.0179, 0.3449, 0.5491], ["O", "9b", 0.0269, 0.7285, 0.3906]], "relaxed_in": "r²SCAN+U (U = 1 eV on Cr)", "starting_structure": "a calculated one from the Alexandria database"}, "values": {"filled_shells": {"In 5s": {"electrons_per_atom": 0.5, "centre_eV": -5.8, "lower_mark_eV": -7.1, "upper_mark_eV": -1.8}, "In 5p": {"electrons_per_atom": 0.7, "centre_eV": -4.39, "lower_mark_eV": -6.1, "upper_mark_eV": -1.9}, "Al 3p": {"electrons_per_atom": 0.6, "centre_eV": -4.46, "lower_mark_eV": -6.0, "upper_mark_eV": -1.9}, "Cr 3d": {"electrons_per_atom": 4.1, "centre_eV": -2.14, "lower_mark_eV": -5.4, "upper_mark_eV": -0.2}, "O 2p": {"electrons_per_atom": 5.0, "centre_eV": -3.39, "lower_mark_eV": -5.8, "upper_mark_eV": -1.4}}, "shares_within_0.3_eV_of_the_valence_band_top_percent": {"Cr 3d": 58, "O 2p": 37, "In 5p": 1, "Al 3p": 1, "the rest": 3}, "shares_within_0.3_eV_of_the_conduction_band_bottom_percent": {"Cr 3d": 72, "O 2p": 15, "Al 3p": 1, "In 5s": 1, "the rest": 11}, "shares_of_the_highest_filled_state_percent": {"Cr 3d": 56, "O 2p": 40, "In 5p": 1, "Al 3p": 1, "the rest": 2}, "shares_of_the_lowest_empty_state_percent": {"Cr 3d": 76, "O 2p": 11, "the rest": 12}, "other_spins_edge_below_the_valence_band_top_eV": 1.22, "other_spins_edge_above_the_conduction_band_bottom_eV": 0.72, "top_and_bottom_have_opposite_spins": false}, "ground_state": {"method": "r²SCAN+U", "program": "our DFT code", "energy_above_hull_meV_per_atom": 54, "magnetic_order": "ferromagnetic"}, "run_times": {"this_property": ["Our DFT code, r²SCAN+U single point with density of states (10 atoms, 6×6×6 k-mesh, 13×13×13 k-mesh for the density of states, spin-polarised): 40 s on 16 vCPUs (AMD EPYC)."]}}